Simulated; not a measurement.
{"formula": "ScPd4Zn3", "space_group": "R-3m", "property": "plasma frequency and Fermi velocity", "method": {"name": "r²SCAN", "program": "The DFT code and BoltzTraP2 26.3.1", "known_error": "In our tests on 28 metals, its plasma frequencies missed the measured ones by 13% in the median and were mostly too high, most of all in the magnets Fe and FeSn, at 1.7 and 2.6 times the measured."}, "notes": ["BoltzTraP2 interpolated the bands from 512 irreducible k-points. The sums over the Fermi surface are at 300 K, without spin–orbit coupling. The plasma frequency is Drude's, unscreened. All electrons are taken to have one mean free path λ, which isn't calculated. Correlations that make electrons heavier are left out."], "values": {"plasma_frequency_eV": 5.64, "rms_fermi_velocity_1e5_m_per_s": 6.2, "resistivity_times_mean_free_path_1e-16_ohm_m2": 9.96, "lowest_plasma_frequency_eV": 4.93, "highest_plasma_frequency_eV": 5.97, "resistivity_times_mean_free_path_along_best_axis_1e-16_ohm_m2": 9.07, "resistivity_times_mean_free_path_along_worst_axis_1e-16_ohm_m2": 12.4}, "structure": {"cell": {"a": 4.385, "c": 21.346}, "sites": [["Sc", "3a", 0, 0, 0], ["Pd", "6c", 0, 0, 0.1275], ["Pd", "6c", 0, 0, 0.3799], ["Zn", "3b", 0, 0, 0.5], ["Zn", "6c", 0, 0, 0.2509]], "relaxed_in": "r²SCAN", "starting_structure": "a calculated one from the Alexandria database"}, "ground_state": {"method": "r²SCAN", "program": "dft", "energy_above_hull_meV_per_atom": 18, "magnetic_order": "none"}, "notes_on_the_results": {"notes": ["The plasma frequency is 5.97 eV in the ab plane and 4.93 along c, with a root mean square of 5.64. On their own k-mesh, these sums have 0.47 states per eV and atom at the Fermi level.", "The resistivity times λ is 9.07 × 10⁻¹⁶ Ω m² in the ab plane and 12.4 along c, with a harmonic mean of 9.96."]}, "run_times": {"this_property": ["r²SCAN single point with band energies, 2 runs (8 atoms, 392 k-points): 14 s (bands at 88 k-points) and 20 s (bands at 169 k-points) on 4 vCPUs (AMD EPYC).", "r²SCAN single point with band energies, 3 runs (8 atoms, 392 k-points): from 9 s (bands at 512 k-points) to 12 s (bands at 320 k-points) on 16 vCPUs (AMD EPYC), summing to 32 s.", "BoltzTraP2, band interpolation and Boltzmann transport, 3 runs (8 atoms, 5 bands): from 7 s (88 irreducible k-points) to 8 s (512 irreducible k-points) on 4 vCPUs (AMD EPYC), summing to 22 s.", "Together these used 12 vCPU-minutes."]}}